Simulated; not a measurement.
{"formula": "Pu3Pd4", "space_group": "R-3", "property": "electric field gradients and quadrupole couplings", "method": {"name": "r²SCAN", "program": "our DFT code", "known_error": "In our tests on 74 crystals, none a known magnet or with a U, 83 quadrupole couplings lay typically 10% from the measured ones, but small ones can be far off, and in four salts with nearly degenerate d orbitals Fe's Mössbauer splittings were mostly 1.6 to 3 times too large."}, "notes": ["The gradients are for atoms at rest. Vzz is the tensor's principal value of largest size. A coupling is the size of eQVzz/h, for the isotope's tabulated quadrupole moment Q (Stone, IAEA, INDC(NDS)-0833, 2021). A site's number counts its element's sites in the structure's order.", "Spin–orbit coupling is left out, which can move the gradients at and beside Pu. In our tests it moved some heavy elements' by next to nothing, and Bi's in Bi₂Se₃ by over half.", "The gradients are those of the magnetic state, whose order, uneven filling of the orbitals or slight distortion can give a site a gradient or an asymmetry that the structure's symmetry forbids. Where it makes a site's atoms differ, the largest is given. An NQR line leaves out the hyperfine field of that order, which would split it.", "The remaining notes are on the crystal's structure and ground state.", "A partly filled 5f shell has several states in r²SCAN, and a calculation can end in one that is up to 0.1 eV per atom above the lowest, with another gap and another ranking of the magnetic orders. In our tests, r²SCAN's volumes for metals with moments on plutonium ran from 6% too small to 10% too large.", "The ground state's moments on plutonium are the spins alone, without the orbital moments that spin–orbit coupling brings. The real moments on plutonium, and their order, may be quite different, and in many such metals they vanish.", "DFT can miss strong correlation in the 5f bands of plutonium, so the real states at the Fermi level may be quite different.", "r²SCAN can give a metal moments that are too large, or that the real one lacks, and can choose the wrong order."], "caution": "Some of these results are doubtful; see the notes after them.", "structure": {"cell": {"a": 13.501, "c": 5.729}, "sites": [["Pu", "18f", 0.0461, 0.2117, 0.241], ["Pd", "3a", 0, 0, 0], ["Pd", "3b", 0, 0, 0.5], ["Pd", "18f", 0.056, 0.2748, 0.7261]], "relaxed_in": "r²SCAN", "starting_structure": "a measured one from the Crystallography Open Database"}, "values": {"sites": {"Pu": {"Vzz_1e21_V_per_m2": null}, "Pd1": {"Vzz_1e21_V_per_m2": -13.5, "asymmetry": 0.0, "Vzz_axis": "along c (towards a neighbouring Pd)", "isotope": "105Pd", "quadrupole_coupling_size_MHz": 216, "highest_NQR_line_MHz": 64.9}, "Pd2": {"Vzz_1e21_V_per_m2": -12.6, "asymmetry": 0.0, "Vzz_axis": "along c (towards a neighbouring Pd)", "isotope": "105Pd", "quadrupole_coupling_size_MHz": 202, "highest_NQR_line_MHz": 60.5}, "Pd3": {"Vzz_1e21_V_per_m2": -6.41, "asymmetry": 0.93, "Vzz_axis": "at 28° to its shortest bond (to Pd)", "isotope": "105Pd", "quadrupole_coupling_size_MHz": 102, "highest_NQR_line_MHz": 27.3}}}, "ground_state": {"method": "r²SCAN", "program": "our DFT code", "energy_above_hull_meV_per_atom": 4, "magnetic_order": "ferromagnetic", "kind_of_order_is_decided_in_this_method": false}, "notes_on_the_results": {"notes": ["In 10²¹ V/m², Vzz comes out as +9.92 (asymmetry 0.62) at Pu. That isn't given as a value, since the f shell may be partly filled, and this calculation can't be relied on for which of its orbitals are filled.", "By Löwdin's projections, Pd1's d orbitals hold 9.23 electrons, and dxy + dx²−y² − (dxz + dyz)/2 − dz² is +0.03, with z along the axis of Vzz; Pd2's d orbitals hold 9.25 electrons, and dxy + dx²−y² − (dxz + dyz)/2 − dz² is +0.04, with z along the axis of Vzz; Pd3's d orbitals hold 9.26 electrons, and dxy + dx²−y² − (dxz + dyz)/2 − dz² is 0.00, with z along the axis of Vzz. These counts move charge from anions to cations, so they compare only between sites with like neighbours, and to about 0.03 electron. A positive imbalance makes Vzz more positive, but uneven p orbitals, which aren't counted, often outweigh it.", "The gradient at Pd1, Pd2 and Pd3 is what is left of large parts that cancel. In our repeats of gradients over 0.3 × 10²¹ V/m² that passed our other checks, our DFT code's and VASP's sizes differed by over a quarter at 3 of 36 sites of Pd and 12 of 55 of Pt.", "Where the asymmetry is near 1, Vzz's sign and axis say little.", "The remaining notes are on the crystal's structure and ground state.", "The magnetic order is undecided, since the lowest states are too close to rank with confidence."]}, "run_times": {"this_property": ["Our DFT code, r²SCAN single point with electric field gradients, with its SCF unconverged, 2 runs (14 atoms, 864 k-points, spin-polarised): 10 to 21 min each on 16 vCPUs (AMD EPYC).", "Our DFT code, r²SCAN single point with electric field gradients, 2 runs (14 atoms, spin-polarised): 6.2 min (320 k-points) and 19 min (864 k-points) on 32 vCPUs.", "Our DFT code, r²SCAN single point (14 atoms, 320 k-points, spin-polarised): 7.3 min on 32 vCPUs (AMD EPYC).", "Together these used 26 vCPU-hours."]}}